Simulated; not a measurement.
{"formula": "YMnO3", "space_group": "P6_3cm", "property": "relaxed structure and ground state", "method": {"name": "r²SCAN", "program": "VASP 6.6.1", "in_general": "The crystal is relaxed with density functional theory in VASP, a plane-wave PAW code, using r²SCAN, a meta-GGA functional, with spin. DFT starts from a learned potential's guess (PET-MAD or PET-OMat) where that lies near the starting structure, and from the starting structure too where the guess goes far. A few collinear magnetic orders are tried wherever a moment survives, and the relaxation keeps the starting symmetry unless such an order lowers it. All this is at 0 K, for perfectly ordered crystals, without zero-point energy, spin–orbit coupling, a Hubbard U or long-range dispersion forces. VASP gives the energies, forces and stresses, and our own optimiser moves the atoms and the cell, with the stress corrected for the finite cutoff."}, "values": {"volume_Å3_per_atom": 12.37, "density_g_per_cm3": 5.15, "formation_energy_eV_per_atom": -3.042, "cohesive_energy_eV_per_atom": 6.2, "band_gap_eV": 1.0, "least_direct_gap_eV": 1.0, "magnetic_order": "ferrimagnetic", "net_spin_moment_μB_per_formula_unit": 1.33, "largest_atomic_spin_moment_μB": 3.18}, "structure": {"cell": {"a": 6.119, "c": 11.444}, "sites": [["Y", "2a", 0, 0, 0], ["Y", "4b", "1/3", "2/3", 0.0447], ["Mn", "6c", 0.3339, 0, 0.2759], ["O", "2a", 0, 0, 0.2985], ["O", "4b", "1/3", "2/3", 0.2572], ["O", "6c", 0.3062, 0, 0.1132], ["O", "6c", 0.3599, 0, 0.4384]], "relaxed_in": "r²SCAN", "starting_structure": "a measured one from the Crystallography Open Database", "before_relaxation": {"space_group": "P6_3cm", "cell": {"a": 6.139, "c": 11.407}, "sites": [["Y", "2a", 0, 0, 0], ["Y", "4b", "1/3", "2/3", 0.0408], ["Mn", "6c", 0.3352, 0, 0.2743], ["O", "2a", 0, 0, 0.2961], ["O", "4b", "1/3", "2/3", 0.2557], ["O", "6c", 0.3083, 0, 0.1116], ["O", "6c", 0.3587, 0, 0.4371]]}}, "measured": ["Measured at 293 K: a = 6.139 Å and c = 11.407 Å (Acta Crystallographica C, 2001; COD 2011820). The relaxed volume is 0.3% smaller. In the measured cell, the relaxed fractional coordinates put every atom within 0.03 Å of its measured place."], "notes_on_the_results": {"notes": ["Relaxed YMnO₃: space group P6_3cm, 30 atoms in the primitive cell, 12.37 Å³ per atom, 5.15 g/cm³", "Neighbours: Y1 and Y2 have 7 O at 2.27 to 2.43 Å. Mn has 5 O (2 at 1.87, 2 at 2.05 and 1 at 2.06 Å) [MnO₅ trigonal bipyramid]. O1 and O2 have 3 Mn at 2.05 to 2.06 Å and 1 Y at 2.31 to 2.43 Å. O3 and O4 have 1 Mn at 1.87 Å and 3 Y at 2.27 to 2.31 Å. The shortest Y–Mn distance is 3.28 Å, Mn–Mn 3.53 Å and Y–Y 3.53 Å.", "Formation energy: −3.042 eV per atom, from hcp Y (space group P6_3/mmc, ferromagnetic in r²SCAN, unlike the real metal; the moments lower it by about 40 meV per atom), antiferromagnetic δ-Mn (space group Im-3m, lower in r²SCAN than its usual form) and O₂ molecules.", "Magnetism: undecided, since the lowest states are too close to rank with confidence. One has opposed spins and no net moment, and the results here are for another, which is ferrimagnetic, with a net moment of 1.33 μB per formula unit (μ₀M = 0.251 T). Spins are opposed in 2/3 of the Mn–Mn pairs at 3.53 Å. The moments within atomic spheres, whose radii are about 0.4 of each atom's shortest bond and so grow with it, are Mn 3.18 and −3.11 μB.", "This is the lowest state found from 12 collinear starts. On the structure relaxed from parallel spins, rougher runs with fewer k-points give the states these energies in meV per Mn, by the share of Mn–Mn pairs that are opposed: this order (2/3 at 3.55 Å and 4/9 at 6.07 Å), −37; 2/3 at 3.55 Å and 5/9 at 6.07 Å, −37; 2/3 at 3.55 Å and 1/3 at 6.07 Å, −36; 2/3 at 3.55 Å and 2/3 at 6.07 Å, −36; parallel, 0. With each relaxed and with the full k-points, this state lies 40 meV per Mn below parallel spins. The list leaves out further states, from −22 up. In the list, the state at 0 is a metal.", "Band gap (r²SCAN): 1.00 eV, direct, at Γ. Both edges belong to the majority spin."], "on_the_method": {"caveats": ["Its ground state is ferrimagnetic by opposed spins, unequal in size or number, on sites that are all alike in the starting structure."]}}, "run_times": {"this_calculation": ["VASP, r²SCAN single point, 2 runs (30 atoms, spin-polarised, light settings): 19 min (18 k-points) and 24 min (75 k-points) on 4 vCPUs (AMD EPYC).", "VASP, r²SCAN single point, 17 runs (spin-polarised): from 6.4 min (30 atoms, 75 k-points, light settings) to 89 min (60 atoms, 54 k-points) on 16 vCPUs, summing to 8.1 h.", "VASP, r²SCAN single point (30 atoms, 108 k-points, spin-polarised): 14 min on 32 vCPUs (Intel Xeon).", "The learned potential PET-OMat, finite-difference Hessian to precondition DFT's relaxation, 4 runs: from 9 s (30 atoms) to 18 s (60 atoms) on 4 vCPUs (AMD EPYC), summing to 58 s.", "VASP, r²SCAN relaxation, 2 runs (30 atoms, spin-polarised): 31 min (75 k-points, 3 steps) and 36 min (32 k-points, 2 steps) on 16 vCPUs.", "VASP, r²SCAN relaxation, 2 runs (spin-polarised): 11 min (30 atoms, 18 k-points, 2 steps) and 72 min (60 atoms, 16 k-points, 3 steps) on 32 vCPUs (AMD EPYC).", "VASP, r²SCAN single point with band energies (30 atoms, 108 k-points, bands at 80 k-points, spin-polarised): 58 min on 32 vCPUs (AMD EPYC).", "Together these used 233 vCPU-hours."]}}